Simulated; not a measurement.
{"formula": "SrCu2Al2", "space_group": "I4/mmm", "property": "orbital make-up of the electronic states", "method": {"name": "r²SCAN, with Löwdin's projections of the states", "program": "our DFT code", "known_error": "In our tests on 61 crystals, our DFT code and VASP agreed within 0.05 eV on a centre and 1 point on a share nine times in ten, but another choice of orbitals often changes a share by 10 to 60% of itself, and typically moves a centre by 0.1 eV, or by 0.3 for an early metal's d and 0.7 for a metal's p."}, "notes": ["Our DFT code projects the states on free atoms' orbitals, made orthogonal by Löwdin's method, and our own script averages over energy, so counts and shares are approximate.", "A shell's centre is the mean energy of the middle 80% of its filled states, over all its element's atoms, and its marks are the means around their 10% and 90% points. Its count includes its share of the bonds, so a formally empty shell has one too.", "Energies are from the Fermi level, and states are counted down to −12 eV, or −17 for Al 3p. A shell may have gaps between its marks, so its centre is a mean and needn't be a level. Weight in a distant band can pull a mark far out, and the centre too.", "Densities of states are of both spins, and are converged to about 5%, except beside narrow peaks and in dips. Those at the Fermi level are averaged over about 0.1 eV, so beside a steep edge they take in its tail.", "The rest of the states lies in shells that aren't named, such as most elements' outer s, or in no orbital, as between the atoms. Most metals' empty p shells aren't projected on, so their neighbours' counts and shares take in part of that weight.", "The empty d shell of Sr is projected on for the shares, and not for the counts.", "The d shell of Sr is wide enough to take in part of the neighbours' states, so its weight at the Fermi level can be too high."], "caution": "The crystal's structure or ground state is in some doubt; see the notes after the results.", "values": {"filled_shells": {"Cu 3d": {"electrons_per_atom": 9.8, "centre_eV": -3.27, "lower_mark_eV": -3.8, "upper_mark_eV": -2.6}, "Al 3p": {"electrons_per_atom": 2.6, "centre_eV": -2.74, "lower_mark_eV": -6.4, "upper_mark_eV": -0.3}}, "states_at_the_fermi_level_per_eV_per_atom": 0.49, "mean_states_per_eV_per_atom_in_ranges_from_the_fermi_level": {"−1.5 to 0 eV": 0.48, "−0.3 to 0 eV": 0.54, "0 to 0.3 eV": 0.45, "0 to 1.5 eV": 0.36}, "shares_at_the_fermi_level_percent": {"Al 3p": 47, "Sr 4d": 25, "Cu 3d": 9, "the rest": 19}, "states_at_the_fermi_level_per_eV_per_atom_of_its_element": {"Sr 4d": 0.6, "Cu 3d": 0.11, "Al 3p": 0.58}}, "structure": {"cell": {"a": 4.178, "c": 10.954}, "sites": [["Sr", "2a", 0, 0, 0], ["Cu", "4e", 0, 0, 0.3774], ["Al", "4d", 0, 0.5, 0.25]], "relaxed_in": "r²SCAN", "starting_structure": "a calculated one from the Open Quantum Materials Database"}, "ground_state": {"method": "r²SCAN", "program": "our DFT code", "energy_above_hull_meV_per_atom": 69, "magnetic_order": "none"}, "notes_on_the_results": {"notes": ["Within 1.5 eV of the Fermi level the density of states, per eV and atom and averaged over about 0.1 eV, is highest (0.58) at −0.25 eV. Within 1.5 eV of the Fermi level it is lowest (0.29) at +1.15 eV.", "The remaining notes are on the crystal's structure and ground state.", "Learned potentials relaxed some other structures of this formula and put them higher, and DFT didn't calculate them, so one may still be lower."]}, "run_times": {"this_property": ["Our DFT code, r²SCAN single point with density of states, 2 runs (5 atoms, 9×9×9 k-mesh, 17×17×17 k-mesh for the density of states): 24 to 30 s each on 4 vCPUs (AMD EPYC).", "Of these, the runs added for the analysis of the shells (methods run: r²SCAN) used 2.0 vCPU-minutes.", "Of these, the runs added for the analysis of the Fermi level (methods run: r²SCAN) used 96 vCPU-seconds.", "A calculation may also rest on runs that weren't added for it."]}}